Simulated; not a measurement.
{"formula": "In3AlAs4", "space_group": "P-43m", "property": "a dopant's or impurity's charge states, levels and formation energy", "of": {"defect": "Co on Al's site"}, "series": ["Guests on Al's site in In3AlAs4 (P-43m)", "Co on Al's site in different crystals"], "results": {"r²SCAN+rVV10": {"method": {"name": "r²SCAN+rVV10 supercell at one k-point, searched from several starting structures in PBEsol, corrected for its size, and set against HSE06's band edges", "program": "VASP 6.6.1 for the supercells and the alignment of the band edges, and our DFT code for the host's permittivities, gap in HSE06 and competing phases, with our own scripts for the search, the relaxations and the size correction", "known_error": "As it's run here, against 45 measured levels of 3d metals on a site (19 in Si or Ge), this method was 0.21 eV off on average, or 17% of the gap (101% at worst), and mostly too high, where guessing mid-gap is 24% off. Any that it didn't find in the gap (8) count as at its edge. That missed our pass mark, since it often mistook the change from one guest to another. As it's run here, 30 levels of 3d metals were 0.19 eV from measured ones on average, or 22% of their mean depth, and mostly too high. Any that it didn't find in the gap (1) count as at its edge. The tests of the method as it's run here weren't blind: the calculation, and our rules for which values count, were refined after results on those cases had been seen, though nothing was fitted to them. With earlier builds and no larger supercell, a blind test passed our mark on 28 levels of Ti to Cu, nearly all in tetrahedral semiconductors, whose depths were 0.18 eV from measured ones on average (21% of the mean depth), though both in gaps of over 3.5 eV were 0.8 eV too high. Formation energies were checked only for 8 interstitial 3d metals in Si, and were 0.43 eV (16%) from measured ones on average, and mostly too low.", "formation_energies": "They are VASP's, all shifted by under 0.01 eV, which is our DFT code's difference from it on single points at a charge of −1, each with its own elements. That is because VASP's PAW files here are lighter."}, "values": {"host_band_gap_in_HSE06_eV": 1.04, "stable_charges": [0, -1], "transition_levels": [{"charges": "0/-1", "above_valence_band_eV": 0.14, "below_conduction_band_eV": 0.9}], "formation_energy_with_fermi_level_at_valence_band_top_eV": {"+2": 2.4, "0": 1.83, "-1": 1.97, "-2": 3.59}, "formation_energy_with_fermi_level_in_mid_gap_eV": 1.45, "growth_for_these_energies": {"favours_the_defect": "most", "chemical_potentials_from_elements_at_0_K_eV": {"Co": -0.23, "Al": -0.86}, "in_equilibrium_with": ["the phases into which the crystal would decompose, in its place", "solid CoAs₂ from the Materials Project", "solid CoAl from the Materials Project", "solid AlAs from the Materials Project"]}, "unpaired_electrons": {"0": null, "-1": 3}}, "bader_charges": {"method": "Bader's partition of r²SCAN+rVV10's density in our DFT code, on VASP's structures and spins, in units of e. They are usually much smaller than formal charges.", "by_the_cell's_charge": {"0": {"guest": 0.52, "atom_that_it_replaces": 2.08, "nearest_neighbours": [{"element": "As", "count": 4, "mean_charge": -0.74, "in_the_perfect_crystal": -1.15}]}, "−1": {"guest": 0.58, "atom_that_it_replaces": 2.08, "nearest_neighbours": [{"element": "As", "count": 4, "mean_charge": -0.81, "in_the_perfect_crystal": -1.15}]}}}, "second_code": {"method": "Our DFT code repeated the stable states in r²SCAN+rVV10 as single points on VASP's structures and spins, with its own PAW files and its own energies of the elements. It then searched each for a lower electronic state, with the spin free and the atoms held. The structures, the band edges, any change in a larger supercell and any hydrogen-like estimate are taken from the first calculation, so those aren't checked.", "levels_above_valence_band": {"(0/−1)": {"VASP_eV": 0.14, "dft_eV": 0.12, "difference_as_percent_of_the_gap": -1.4}}, "formation_energy_from_the_elements_in_mid_gap": {"VASP_eV": 2.08, "dft_eV": 2.08, "difference_as_percent": -0.1}, "search_by_charge": {"0": "It found no state more than 0.05 eV lower.", "−1": "It found no state more than 0.05 eV lower."}}}, "HSE06": {"method": {"name": "HSE06 supercell at one k-point, with the atoms relaxed from where r²SCAN+rVV10 left them after a search in PBEsol, and corrected for its size", "program": "Our DFT code, after the semilocal runs in VASP 6.6.1, with our own scripts for the search, the relaxations and the size correction", "known_error": "As it's run here, against 45 measured levels of 3d metals on a site (19 in Si or Ge), this method was 0.18 eV off on average, or 16% of the gap (101% at worst), where guessing mid-gap is 24% off. Any that it didn't find in the gap (7) count as at its edge. That missed our pass mark, since it often mistook the change from one guest to another. As it's run here, 30 levels of 3d metals were 0.18 eV from measured ones on average, or 21% of their mean depth. Any that it didn't find in the gap (5) count as at its edge. The tests of the method as it's run here weren't blind: the calculation, and our rules for which values count, were refined after results on those cases had been seen, though nothing was fitted to them."}, "values": {"host_band_gap_eV": 1.04, "stable_charges": [0, -1], "further_charges_may_be_stable": true, "transition_levels": [{"charges": "0/-1", "above_valence_band_eV": null, "below_conduction_band_eV": null}]}}, "DD-RSH-CAM": {"method": {"name": "DD-RSH-CAM supercell at one k-point, with the atoms relaxed from where r²SCAN+rVV10 left them after a search in PBEsol, and corrected for its size", "program": "Our DFT code, after the semilocal runs in VASP 6.6.1, with our own scripts for the search, the relaxations and the size correction", "known_error": "As it's run here, against 42 measured levels of 3d metals on a site (19 in Si or Ge), this method was 0.23 eV off on average, or 19% of the gap (89% at worst), where guessing mid-gap is 24% off. Any that it didn't find in the gap (7) count as at its edge. That missed our pass mark, since it often mistook the change from one guest to another. It gave no value for 3 more. As it's run here, 27 levels of 3d metals were 0.44 eV from measured ones on average, or 51% of their mean depth. We count that as a miss. Any that it didn't find in the gap (7) count as at its edge. It gave no value for 3 more, which may be the harder ones. The tests of the method as it's run here weren't blind: the calculation, and our rules for which values count, were refined after results on those cases had been seen, though nothing was fitted to them."}, "values": {"host_band_gap_eV": 1.15, "stable_charges": [0, -1], "further_charges_may_be_stable": true, "transition_levels": [{"charges": "0/-1", "above_valence_band_eV": null, "below_conduction_band_eV": null}]}}}, "formation_energy_from_the_elements_in_mid_gap": {"about": "The guest comes from its element at 0 K, and any atom that it replaces returns to its own, so no compound limits their chemical potentials. The Fermi level is in the middle of HSE06's gap, and each method has its own lowest charge there. The elements have r²SCAN's structures and magnetic orders in each method, but for weak moments and moves worth under 0.05 eV, and any change that r²SCAN found in a larger supercell is added in each. Unless it's noted otherwise, the r²SCAN and rev-vdW-DF2 values are VASP's, shifted by our DFT code's difference from it on single points in r²SCAN. The HSE06 value comes from the same code and supercells as its levels, with no dispersion forces. The rev-vdW-DF2 value comes from single points in VASP on r²SCAN's structures and spins, at each charge within 0.5 eV of the lowest in r²SCAN. HSE06's and rev-vdW-DF2's formation energies haven't been checked against measurements.", "r²SCAN+rVV10": {"program": "VASP, shifted towards our DFT code", "charge": -1, "energy_eV": 2.08}, "HSE06": {"no_value": "It isn't settled in this method."}, "rev-vdW-DF2": {"program": "VASP, shifted towards our DFT code", "charge": -1, "energy_eV": 2.35}, "agreement": {"on_the_sign": "they agree", "spread_eV": 0.27, "spread_as_percent_of_the_mean_size": 12}}, "explaining_quantities": {"about": "These are for the first supercell, and the charges that came out stable, except those whose energy is only an estimate. Each functional relaxes from the last one's structure, and stops once it's predicted to gain under 8 meV more (16 in r²SCAN, after its first step), so distances may be a few hundredths of an Å off its own minimum, or still the last one's. One k-point can split bonds that should be equal, by as much as 6% for a soft centre in a narrow gap, and so a splitting of that size doesn't show a real distortion. A guest's move off its site may be false too. Orbitals are Kohn–Sham ones at the supercell's one k-point, which misses the band edges, and count from that functional's own valence-band top with no correction for the cell's charge, so they aren't transition levels. The nearest atoms needn't all be bonded.", "host_band_edges_on_r²SCAN+rVV10's_structure_with_the_mean_potentials_aligned": {"r²SCAN+rVV10": {"valence_band_top_eV": 0.0, "conduction_band_bottom_eV": 0.74}, "HSE06": {"valence_band_top_eV": -0.17, "conduction_band_bottom_eV": 0.87}}, "host_static_permittivity_in_r²SCAN_principal_values": [13.6, 13.6, 13.6], "r²SCAN+rVV10": {"moments_and_shares": "within VASP's atomic spheres", "nearest_atoms_of_the_replaced_atom_Å": {"As": [2.48, 2.48, 2.48, 2.48]}, "by_charge": {"0": {"is_settled": false, "nearest_atoms_Å": {"As": [2.37, 2.37, 2.37, 2.37]}, "guest_off_its_site_Å": 0.01, "largest_move_of_a_host_atom_Å": 0.13, "the_cell's_moment_μB": 2, "moment_on_the_guest_μB": 1.94, "highest_filled_orbital": {"eV": -0.21, "percent_on_the_guest": 16}, "lowest_empty_orbital": {"eV": -0.04, "percent_on_the_guest": 24}}, "-1": {"nearest_atoms_Å": {"As": [2.41, 2.41, 2.41, 2.41]}, "guest_off_its_site_Å": 0.0, "largest_move_of_a_host_atom_Å": 0.07, "the_cell's_moment_μB": 3, "moment_on_the_guest_μB": 2.27, "highest_filled_orbital": {"eV": -0.17, "percent_on_the_guest": 18}, "lowest_empty_orbital": {"eV": 1.36, "percent_on_the_guest": 74}}}}, "HSE06": {"moments_and_shares": "Hirshfeld's and Voronoi's, in our DFT code", "nearest_atoms_of_the_replaced_atom_Å": {"As": [2.48, 2.48, 2.48, 2.48]}, "by_charge": {"-1": {"is_settled": false, "nearest_atoms_Å": {"As": [2.44, 2.44, 2.45, 2.44]}, "guest_off_its_site_Å": 0.0, "largest_move_of_a_host_atom_Å": 0.04, "the_cell's_moment_μB": 3, "moment_on_the_guest_μB": 2.54, "highest_filled_orbital": {"eV": -0.31, "percent_on_the_guest": 5}, "lowest_empty_orbital": {"eV": 2.24, "percent_on_the_guest": 41}}}}, "DD-RSH-CAM": {"moments_and_shares": "Hirshfeld's and Voronoi's, in our DFT code", "nearest_atoms_of_the_replaced_atom_Å": {"As": [2.48, 2.48, 2.48, 2.48]}, "by_charge": {"-1": {"is_settled": false, "nearest_atoms_Å": {"As": [2.51, 2.51, 2.51, 2.51]}, "guest_off_its_site_Å": 0.0, "largest_move_of_a_host_atom_Å": 0.04, "the_cell's_moment_μB": 3, "moment_on_the_guest_μB": 2.82, "highest_filled_orbital": {"eV": -0.36, "percent_on_the_guest": 3}, "lowest_empty_orbital": {"eV": 2.52, "percent_on_the_guest": 2}}}}}, "structure": {"host": {"relaxed_in": "r²SCAN+rVV10", "relaxed_by": "our DFT code", "cell": {"a": 5.973}, "sites": [["In", "3c", 0, 0.5, 0.5], ["Al", "1a", 0, 0, 0], ["As", "4e", 0.2392, 0.2392, 0.2392]], "starting_structure": "an ordered model of a disordered alloy, made by putting other elements into a structure from the Materials Project or the Crystallography Open Database and relaxing it with the learned potential PET-OMat"}, "defect_in_r²SCAN+rVV10": {"supercell_vectors_Å": [[-5.973, -5.973, 5.973], [-5.973, 5.973, 5.973], [-5.973, 0.0, -11.945]], "the_16_nearest_atoms_from_the_guest_by_charge_Å": {"0, not settled": [["As", 1.39, 1.32, 1.4], ["As", 1.4, -1.31, -1.4], ["As", -1.4, 1.32, -1.39], ["As", -1.4, -1.31, 1.4], ["In", -2.96, -2.92, 0.01], ["In", 0.01, -2.93, 2.96], ["In", 2.97, 2.92, 0.0], ["In", -2.96, 2.92, -0.01], ["In", 0.01, 2.93, 2.96], ["In", -0.01, 2.93, -2.96], ["In", 2.97, -2.92, -0.02], ["In", 0.01, -2.93, -2.97], ["In", -3.0, 0.01, -3.0], ["In", 3.01, 0.02, 3.0], ["In", -3.01, -0.02, 3.01], ["In", 3.02, -0.04, -3.01]], "-1": [["As", 1.39, 1.39, 1.39], ["As", -1.39, 1.39, -1.4], ["As", 1.39, -1.39, -1.39], ["As", -1.39, -1.4, 1.39], ["In", -2.96, 2.96, -0.03], ["In", 0.03, 2.97, 2.96], ["In", 2.97, 0.03, 2.96], ["In", -2.96, 0.03, -2.97], ["In", 2.97, 2.96, 0.02], ["In", -2.97, -0.04, 2.97], ["In", -0.02, 2.97, -2.97], ["In", -0.04, -2.98, 2.97], ["In", 2.97, -0.04, -2.97], ["In", -2.97, -2.98, 0.04], ["In", 0.05, -2.97, -2.97], ["In", 2.97, -2.98, -0.05]]}}}, "notes": {"on all the methods": ["Charges from +4 to −4 were calculated, in a supercell of 48 atoms whose images lie 10.3 Å apart. There, at one mean-value k-point, away from Γ, VASP relaxed 57 defect structures with PBEsol, and then, with r²SCAN+rVV10, the best at each charge that the defect held. A relaxation stops, often at its first step in the second functional, once it is predicted to gain under 4 meV more in the first or 8 meV in the second (16 after its first step), and that gain is counted. One that runs out of steps may have up to 50 meV left. The size correction (after Kumagai and Oba) uses a static permittivity of 13.6. Of the structures in PBEsol, 16 began from random distortions, at charges of +2, +1, 0 and −1. Where PBEsol left other forms near the best there, the lowest few were relaxed in r²SCAN+rVV10 too. That stage found no clearly lower state that is counted.", "With r²SCAN+rVV10, VASP also ran the states that are stable or nearly so in a larger supercell, of 96 atoms whose images lie 14.6 Å apart, but at a charge of 0, a carrier that was held in the first cell didn't stay localised there by our test, which can be too strict. So they all keep the first cell's energies, of which that state's is less sure than usual.", "An electron that might trap itself beside it wasn't sought.", "Only the nearest neighbours are listed, so longer bonds may be left out.", "Every value leaves out spin–orbit coupling, which in r²SCAN+rVV10 narrows the host's gap by 0.10 eV (14%).", "The host was relaxed with its symmetry kept. On a coarser k-mesh that both codes took, VASP's gap with the supercell's PAW files differs from our DFT code's in HSE06 by −0.013 eV (−1.3%), and in DD-RSH-CAM by −0.074 eV (−6.4%). The conduction-band bottom is set by our DFT code's gap, so depths below it from VASP's cells would change by as much against VASP's own.", "DD-RSH-CAM's share of exact exchange comes from the electronic permittivity in r²SCAN, and wasn't made self-consistent. Fitted to the screening in the random-phase approximation on r²SCAN's bands, its inverse range is 1.17 Å⁻¹.", "The search can still miss a lower structure. In 91 settled defects of a random sample, twelve further random starting structures at each charge that they held lowered the least energy at some Fermi level by over 0.1 eV in 11, in r²SCAN's first supercell. The median of those falls was 0.4 eV (17% of the gap), and the largest 1.9 eV. Counting unstable charges too, 27 of 424 states fell by over 0.1 eV. This record's values include no such further random structures.", "These energies are the first supercell's alone, at one k-point. ", "To scale any error here, 0.1 eV is 9.6% of this crystal's gap in HSE06. The tests and other runs of ours that the methods' notes cite mostly used earlier builds of the programs."], "on r²SCAN+rVV10": ["Aligned by the mean electrostatic potential, HSE06's valence-band top lies 0.17 eV below r²SCAN+rVV10's, and its conduction-band bottom 0.13 eV above r²SCAN+rVV10's, whose gap is 0.74 eV with the supercell's settings. Unless it is said below, a deep level stays put while those edges move, so its depth changes by that edge's shift.", "Where one more hole or electron leaves the structure and the other spins much as they were, the number of such carriers that are taken to move with their band edge grows by at most one, and beyond the stable charges it doesn't fall. ", "No positive state was found to be stable in the gap (though the crossing (+1/0) lies only 0.24 eV inside the valence band).", "At a charge of 0, with two unpaired electrons and 90% of the atoms' spin on one Co, it has 4 As at 2.37 Å, where Al had 4 As at 2.47 Å. At a charge of −1, with three unpaired electrons and 88% of the atoms' spin on one Co, it has 4 As at 2.41 Å, where Al had 4 As at 2.47 Å.", "These energies put the crystal 8 meV per atom above its competing phases of other formulas, which is within the functional's error, so it is taken as level with them, which narrows the chemical potentials' range or fixes them.", "Where Co has a partly filled d or f shell, its levels are less sure, since r²SCAN misplaces such a shell. The spin isn't settled, since with four unpaired electrons the charge of 0 lies only about 0.09 eV higher than with two.", "With the Fermi level at the valence-band top, the formation energy is 4.24 eV at a charge of +4, 3.21 eV at +3, 6.11 eV at −3 and 8.69 eV at −4. By these runs those charges are never stable, and in a larger cell the defect may not keep them.", "At a charge of +2 and +1, where it isn't stable, the last carriers may be the band's own, which only so small a cell holds near the defect.", "The chemical potentials rest on energies at 0 K in r²SCAN+rVV10, by our DFT code, of the elements, the host and any competing phases, each relaxed within its symmetry and searched for lower magnetic states in small cells. Those phases were picked from lists of known and predicted crystals by earlier calculations and learned potentials' estimates, so one may have been missed. Unmeasured cells that seem to be only the host with a little of the guest weren't counted."], "on HSE06": ["Our DFT code then relaxed the perfect cell and 13 of the defect's structures in HSE06, on the same lattice but without dispersion forces. The perfect cell's atoms hardly moved. The valence-band top and the gap of 1.04 eV are HSE06's by our DFT code for the crystal's own cell, whose atoms were relaxed likewise, but on a k-mesh and with its symmetry kept. That hardly changed the gap.", "At each structure's end our DFT code searched for a lower electronic state, with the net spin free. The atoms were held in that search, so it can miss a state that is lower only once they have moved. At a charge of +2 the state that counts is that search's, with opposed moments and no net spin, and lies 0.66 eV below the state with no net spin from which the search began, which is part of its gain on relaxing. At a charge of 0 that search, which begins afresh, ended 0.21 eV higher, so it says little of the state that counts. At a charge of −4 it found a state 0.07 eV lower, with a net moment of 0.0 μB, which isn't counted, since a carrier is in a band or a wide orbital there, which gains too much by exchange with itself in so small a cell.", "As the Fermi level rises through the gap, the defect's charge goes from 0 to −1. (0/−1) isn't settled: at a charge of 0, a further hole may well be held like the one before it, but this method can't show by how much. It isn't known whether the defect can turn positive.", "Counting from the valence-band top, the study from r²SCAN+rVV10's energies, in the same gap, has (0/−1) at 0.14 eV.", "At a charge of −1, with three unpaired electrons and 85% of the atoms' spin on one Co, it has 4 As at 2.44 Å, where Al had 4 As at 2.47 Å.", "In HSE06 some of the charge is in a band at a charge of +4, +3 and −3, so those are left out.", "The defect's own relaxation in HSE06 gained 0.69 eV at +2, 0.14 eV at +1, 0.08 eV at 0, 0.04 eV at −1, 0.03 eV at −2 and 0.01 eV at −4.", "Where Co has a partly filled d or f shell, its levels are less sure, since its starting structures and spins come from semilocal functionals, and a hybrid too can misplace such a shell.", "These further numbers aren't settled. By HSE06's own states, at +4, +3, +2, +1, 0, −1, −2, −3 and −4, (0/−1) lies 0.10 eV inside the valence band."], "on DD-RSH-CAM": ["Our DFT code then relaxed the perfect cell and 13 of the defect's structures in DD-RSH-CAM, on the same lattice but without dispersion forces. The perfect cell's atoms hardly moved. The valence-band top and the gap of 1.15 eV are DD-RSH-CAM's by our DFT code for the crystal's own cell, whose atoms were relaxed likewise, but on a k-mesh and with its symmetry kept. That hardly changed the gap. DD-RSH-CAM's share of exact exchange falls from 100% at short range to 9% at long range, which is the inverse of the crystal's electronic permittivity, and is half way between at 0.4 Å.", "At each structure's end our DFT code searched for a lower electronic state, with the net spin free. The atoms were held in that search, so it can miss a state that is lower only once they have moved. At a charge of +2 it found a state 2.95 eV lower, with a net moment of 0.0 μB, which isn't counted, since a carrier is in a band or a wide orbital there, which gains too much by exchange with itself in so small a cell. At a charge of −2 it found a state 0.15 eV lower, with a net moment of 2.0 μB, which isn't counted, since a carrier is in a band or a wide orbital there, which gains too much by exchange with itself in so small a cell.", "As the Fermi level rises through the gap, the defect's charge goes from 0 to −1. (0/−1) isn't settled: at a charge of 0, a further hole may well be held like the one before it, but this method can't show by how much. It isn't known whether the defect can turn positive.", "Counting from the valence-band top, the study from r²SCAN+rVV10's energies, in HSE06's gap of 1.0 eV, has (0/−1) at 0.14 eV. That puts (0/−1) 0.90 eV below HSE06's conduction-band bottom.", "At a charge of −1, with three unpaired electrons and 94% of the atoms' spin on one Co, it has 4 As at 2.51 Å, where Al had 4 As at 2.47 Å.", "In DD-RSH-CAM some of the charge is in a band at a charge of +4, +3, +1, −3 and −4, so those are left out.", "The defect's own relaxation in DD-RSH-CAM gained 0.28 eV at +2, 0.33 eV at 0, 0.18 eV at −1 and 0.10 eV at −2.", "Where Co has a partly filled d or f shell, its levels are less sure, since its starting structures and spins come from semilocal functionals, and a hybrid too can misplace such a shell.", "These further numbers aren't settled. By DD-RSH-CAM's own states, at +4, +3, +2, +1, 0, −1, −2, −3 and −4, (0/−1) lies 0.13 eV inside the valence band."]}, "run_times": ["HSE06 single point, with a search for lower states, in our DFT code (48 atoms): 263 s on 8 vCPUs (AMD EPYC).", "HSE06 relaxation, with a search for lower states, in our DFT code, 14 runs (48 atoms): 142 to 3,861 s each on 8 vCPUs (AMD EPYC, Intel Xeon).", "HSE06 band edges of the host in our DFT code, 2 runs (8 atoms): 15 to 27 s each on 16 vCPUs (Intel Xeon).", "HSE06 relaxation of the host's own cell in our DFT code (8 atoms): 22 s on 8 vCPUs (Intel Xeon).", "DD-RSH-CAM single point, with a search for lower states, in our DFT code (48 atoms): 393 s on 8 vCPUs (Intel Xeon).", "DD-RSH-CAM relaxation, with a search for lower states, in our DFT code, 14 runs (48 atoms): 282 to 10,248 s each on 8 vCPUs (AMD EPYC, Intel Xeon).", "DD-RSH-CAM band edges of the host in our DFT code, 2 runs (8 atoms): 15 to 18 s each on 16 vCPUs (AMD EPYC).", "DD-RSH-CAM relaxation of the host's own cell in our DFT code (8 atoms): 57 s on 8 vCPUs (Intel Xeon).", "HSE06 single point of a reference in our DFT code, 2 runs (1 to 2 atoms): 7 to 239 s each on 8 vCPUs (AMD EPYC).", "r²SCAN+rVV10 single point, with a search for lower states, in our DFT code, 3 runs (48 atoms): 138 to 409 s each on 8 vCPUs (Intel Xeon).", "r²SCAN+rVV10 single point of a reference in our DFT code, 2 runs (1 to 2 atoms): 3 to 22 s each on 8 vCPUs (AMD EPYC)."]}